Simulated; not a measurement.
{"step": "AlH(CH3)* → AlH* + CH3*", "face": "RhAl(110)", "about": "Part of a network of reactions for the thermal atomic layer deposition of RhAl on itself. The slab was cut from the crystal at rev-vdW-DF2's lattice (a = 2.990 Å), and is 6.4 Å thick, with its lowest 50% of atoms held and Al and Rh outermost. In rev-vdW-DF2 it had the lowest surface energy of 8 endings of 5 low-index faces that aren't polar, each in its smallest cell, at chemical potentials midway between those of the film's equilibria with its two neighbouring solids. In rev-vdW-DF2's tests of this slab with Cl, CO and an adatom, a finer k-mesh than the energies' moved an energy of adsorption by up to 0.04 eV (2.3%), a wider cell (where the site was the same) by 0.009 eV (0.5%), and more held layers by 0.06 eV (3.7%), where the percentages are of those energies' mean size.", "method": "Plane-wave PAW DFT in our DFT code. rev-vdW-DF2 made the structures and vibrations, from starts that learned potentials proposed, and r²SCAN+rVV10, optB88-vdW and RPBE are single points on those structures. optB88-vdW is close kin to rev-vdW-DF2, so their agreement shows little, and RPBE has no dispersion, so it binds large fragments too weakly. A star marks what is adsorbed. Each fragment is alone in its cell on a clean face, where a film that grows is crowded and rough. Energies are electronic, with no zero-point energy unless they say so. The slab is Al32Rh32, with its lowest 32 atoms held, in a cell of 1.01 nm² by 25 Å, with a dipole correction. Its k-mesh is 2×2 shifted for structures and 3×3 for energies, which are extrapolated from a Gaussian smearing of 0.2 eV. Each energy had a search for lower electronic states. rev-vdW-DF2's also tested for a magnet, and the other methods have spin only where it found one. Wavenumbers are with the slab held still, so by the reduced mass the stretch of a bond to one of its atoms is too low, by up to about half where that atom is much the lighter. Reactants and products are each at their lowest found, and apart, from runs that aren't among those timed here. Atoms count as bonded within 1.22 times the sum of their covalent radii plus 0.1 Å, and hollows of different stacking aren't told apart.", "search": "The learned potential PET-MAD began 18 scans and 40 guesses with the bonds half made, and refined the lowest, which it also tried at 24 other places. Another learned potential climbed from 32 copies of the lowest tops. A second search began from a low pose of AlH(CH3)* that DFT had relaxed, and DFT also tried pulling that apart. DFT tried 3 of the lowest paths, and a lower one may exist. Moves between sites and conformers are taken to be faster than the step. One calculator jumped between all these structures, which is the likely cause of any warning on its trajectory's energy.", "known_errors": ["Against 15 barriers of small molecules on Ru, Rh, Ir and NiAl, derived from measurements (three are those of functionals that match molecular beams, one of them RPBE), the mean absolute error was 0.41 eV (46% of the mean size) in rev-vdW-DF2, 0.50 (55%) in r²SCAN+rVV10, 0.35 (39%) in optB88-vdW and 0.16 (18%) in RPBE. On average rev-vdW-DF2 put the 7 from the gas 0.56 eV (77%) too low, the 5 splittings on the surface 0.29 eV (31%) too low and the 3 recombinations 0.28 eV (22%) too high. In rev-vdW-DF2, 29 differences between them of over 0.2 eV (0.87 on average) were 58% off, and 86% had the right sign. So rev-vdW-DF2 missed our pass mark (0.2 eV and 25%, with differences under 50% off and 85% right in sign). RPBE met it. Trends between faces are barely tested. No measured case had a halogen, a precursor or a large ligand, or was on Mo or a silicide.", "In all 26 whole reactions that were checked against tabulated enthalpies (of metal halides, carbonyls and RuO₄), all four methods put the way from the gaseous precursor to the film too far uphill, by a mean 1.6 to 1.9 eV a molecule (47% to 57% of the mean size). Their spread doesn't show this error, and how it's shared among the steps is unknown.", "A random 162 steps were searched again on PET-MAD alone, about three times as hard and from another seed. In rev-vdW-DF2 its top was over 0.1 eV lower (about 14% of a typical barrier) in 24, and that much higher in 11. Only 10 of the lower ones were converged saddles that lead to the products, and those were at most 0.5 eV lower.", "As a test of the program alone, VASP made r²SCAN+rVV10 single points on the same structures for 1099 steps of smaller fragments without spin. Its barriers differed from our DFT code's by a mean 0.004 eV (0.6% of their mean size), and by at most 0.03."], "outcome": "The top is a saddle that was converged on DFT's forces, with a negative curvature along its mode. DFT relaxations from its two sides gave the structures before and after it. Those could stop at 0.05 eV/Å, so either may be a shelf and no true minimum.", "top_above_the_reactants_eV": {"rev-vdW-DF2": 1.35, "r²SCAN+rVV10": 1.47, "optB88-vdW": 1.28, "RPBE": 1.55, "range": "0.27 eV, 19% of their mean size (0.19 eV without RPBE)"}, "reaction_energy_eV": {"rev-vdW-DF2": 0.84, "r²SCAN+rVV10": 0.88, "optB88-vdW": 0.86, "RPBE": 1.11, "range": "0.27 eV, 29% of their mean size (0.04 eV without RPBE)", "signs": "agree"}, "rates": {"about": "By transition-state theory, at kT/h over the highest in free energy of the top and the two sides, with no tunnelling, diffusion or count of equivalent paths. Where two fragments meet, a constant is per site, and is to be multiplied by both coverages. The adsorbate's atoms vibrate harmonically on a rigid slab, with imaginary modes and those under 50 cm⁻¹ raised to that, which understates the entropy of what is loosely bound.", "°C": [200, 300, 400], "forward": {"rev-vdW-DF2_zero_point_change_to_the_top_eV": -0.03, "rev-vdW-DF2_prefactor_over_the_top_at_300_°C_per_s": "1.2e+12", "log10_rate_constant_per_s": {"rev-vdW-DF2": [-2.0, 0.4, 2.2], "r²SCAN+rVV10": [-3.3, -0.6, 1.3], "optB88-vdW": [-1.3, 1.0, 2.7], "RPBE": [-4.1, -1.3, 0.7], "range": [2.8, 2.3, 2.0], "range_without_RPBE": [2.0, 1.6, 1.4]}}, "backward": {"rev-vdW-DF2_zero_point_change_to_the_top_eV": 0.0, "rev-vdW-DF2_prefactor_over_the_top_at_300_°C_per_s": "1.3e+13", "log10_rate_constant_per_s": {"rev-vdW-DF2": [7.7, 8.7, 9.3], "r²SCAN+rVV10": [6.8, 7.9, 8.7], "optB88-vdW": [8.6, 9.4, 10.0], "RPBE": [8.4, 9.3, 9.9], "range": [1.8, 1.5, 1.3], "range_without_RPBE": [1.8, 1.5, 1.3]}}}, "in_rev-vdW-DF2": {"apart": {"AlH(CH3)*": "Al to 2 Al and 2 Rh; H to 1 Rh", "AlH*": "Al to 2 Al and 2 Rh", "CH3*": "C to 1 Al and 2 Rh"}, "along_the_path": {"before": {"eV_against_the_top_on_the_structures_mesh": -0.63, "parting_Al1–C2_Å": 1.95, "bonded": "Al to 2 Al and 2 Rh; H to 1 Al"}, "top": {"eV_against_the_top_on_the_structures_mesh": 0.0, "parting_Al1–C2_Å": 2.65, "bonded": "Al to 2 Al and 2 Rh; C to 1 Al"}, "after": {"eV_against_the_top_on_the_structures_mesh": -0.37, "parting_Al1–C2_Å": 3.64, "bonded": "Al to 2 Al and 2 Rh; C to 1 Al and 2 Rh"}}, "at_the_top": {"bonds_to_the_slab_Å": {"Al1–Rh(s)": [2.48, 2.48], "Al1–Al(s)": [2.67, 2.98], "C2–Al(s)": [2.1]}, "own_bonds_Å": {"C2–H3": 1.11, "C2–H4": 1.1, "C2–H5": 1.1, "Al1–H6": 1.59}, "bader_charge_e": 0.39, "bader_charges_e": {"Al1": 1.8, "C2": -0.72, "H3": -0.02, "H4": 0.01, "H5": 0.01, "H6": -0.69}, "work_function_eV": {"clean": 5.05, "with_it": 4.95}, "d_band_centre_of_the_bonded_atoms_when_clean_eV": -1.61, "largest_move_of_a_slab_atom_Å": 0.18, "wavenumbers_cm-1": "137i 62 141 143 150 310 376 419 539 568 591 1196 1352 1375 1853 2834 2909 2958", "structure_Å": "Al1 0.00 0.00 1.85; C2 2.15 -1.51 2.19; H3 1.59 -1.06 3.04; H4 2.12 -2.60 2.37; H5 3.19 -1.16 2.34; H6 -0.25 0.18 3.41; Al(s) -1.87 1.32 -0.05; Al(s) 1.69 -1.20 0.16; Rh(s) 0.73 1.28 -0.14; Rh(s) -0.97 -1.12 -0.14"}}, "doubts": ["Some of these results are doubtful; see the notes after them."], "notes_on_the_results": {"doubts": ["AlH(CH3)* is 0.62 eV higher in rev-vdW-DF2 in the lowest pose found with no bond past the usual limit."]}, "run_times": ["a search for a fragment's poses with the learned potential PET-MAD (70 atoms): 108 s on 16 vCPUs (AMD EPYC).", "a search for a step's saddles with the learned potential PET-MAD, 2 runs (70 atoms): 647 to 658 s each on 16 vCPUs (AMD EPYC, Intel Xeon).", "rev-vdW-DF2 search for a saddle and its ends in our DFT code, with the learned potential PET-MAD choosing the steps, 4 runs (70 atoms): 333 to 1,929 s each on 16 vCPUs (AMD EPYC, Intel Xeon).", "rev-vdW-DF2 relaxation of a slab in our DFT code (64 atoms): 21 s on 16 vCPUs (AMD EPYC).", "rev-vdW-DF2 single point on a slab in our DFT code, with a search for lower electronic states, 3 runs (64 to 70 atoms): 12 to 204 s each on 16 vCPUs (AMD EPYC).", "r²SCAN+rVV10 single point on a slab in our DFT code, with a search for lower electronic states, 2 runs (64 to 70 atoms): 72 to 91 s each on 16 vCPUs (AMD EPYC).", "optB88-vdW single point on a slab in our DFT code, with a search for lower electronic states, 2 runs (64 to 70 atoms): 21 to 37 s each on 16 vCPUs (AMD EPYC).", "RPBE single point on a slab in our DFT code, with a search for lower electronic states, 2 runs (64 to 70 atoms): 18 to 35 s each on 16 vCPUs (AMD EPYC).", "searches for saddles and their ends with a learned potential, and not DFT (70 atoms): 21 s on one shared H100.", "rev-vdW-DF2 force constants of an adsorbate by finite differences in our DFT code (70 atoms): 661 s on 16 vCPUs (Intel Xeon)."]}